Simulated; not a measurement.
{"formula": "Rb8Br5Cl3", "space_group": "R-3m", "property": "spin–orbit splittings at the band edges", "method": {"name": "r²SCAN with spin–orbit coupling", "program": "dft", "known_error": "In our tests on 11 semiconductors with no atom heavier than tellurium, r²SCAN's split-off energies were typically 5% under the measured ones (in Carrier and Wei, arXiv:cond-mat/0403409), while its gaps are usually too narrow, and its spin splittings have had only one test against measurement (Sakano et al., arXiv:1205.3005)."}, "notes": ["The bands, and so the gap, were made self-consistent with spin–orbit coupling, with no atom moved.", "The crystal has an inversion, which with time reversal keeps every level twofold, so no band's spins are split.", "The remaining notes are on the crystal's structure and ground state.", "The gap of a halide in r²SCAN+rVV10 is typically 25 to 35% too narrow, by our tests."], "caution": "Some of these results are doubtful; see the notes after them.", "structure": {"cell": {"a": 9.524, "c": 23.336}, "sites": [["Rb", "6c", 0, 0, 0.254], ["Rb", "18h", 0.1639, 0.8361, 0.5861], ["Br", "3a", 0, 0, 0], ["Br", "3b", 0, 0, 0.5], ["Br", "9d", 0.5, 0, 0.5], ["Cl", "9e", 0.5, 0, 0]], "relaxed_in": "r²SCAN+rVV10", "starting_structure": "a calculated one from the Alexandria database"}, "values": {"r²SCAN_gap_without_the_coupling_eV": 5.08, "r²SCAN_gap_with_the_coupling_eV": 4.94, "valence_top_at": "Γ", "conduction_bottom_at": "Γ", "valence_spin_splitting_meV": 0, "valence_spin_splitting_coefficient_α_eV_Å": 0, "conduction_spin_splitting_meV": 0, "conduction_spin_splitting_coefficient_α_eV_Å": 0}, "ground_state": {"method": "r²SCAN+rVV10", "program": "dft", "energy_above_hull_meV_per_atom": 8, "magnetic_order": "none"}, "notes_on_the_results": {"notes": ["Without the coupling, the valence edge at Γ has three levels within 66 meV. With it, the second pair of levels there lies 53 meV lower than the first, and the third 157 meV lower. The closest fit to one threefold level has a split-off energy of 118 meV. That doesn't count as a value, since without the coupling another level lies only 60 meV beyond them, and may be among those pairs.", "Without the coupling, the conduction edge isn't a threefold level that lies clear of the other bands, so it gets no split-off energy."]}, "run_times": {"this_property": ["r²SCAN single point, 2 runs (16 atoms): 10 s (16 k-points) and 13 s (4×4×4 k-mesh) on 4 vCPUs.", "r²SCAN single point with band energies (16 atoms, 16 k-points, bands at 32 k-points): 5 s on 16 vCPUs (AMD EPYC).", "r²SCAN single point with band energies (16 atoms, 16 k-points, bands at 5 k-points): 9 s on 4 vCPUs (AMD EPYC).", "r²SCAN+SOC single point with band energies (16 atoms, 16 k-points, with a search for the band edges over many further k-points): 7 s on 16 vCPUs (AMD EPYC).", "Together these used 5.3 vCPU-minutes."]}}